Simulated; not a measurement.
{"formula": "ZnAlAsSe", "space_group": "R3m", "property": "point defect", "of": {"defect": "Al on Zn's site"}, "method": {"name": "HSE06 supercell at one k-point, with the atoms held where r²SCAN left them after a search in PBEsol, and corrected for its size", "program": "VASP 6.6.1, with our DFT code for the band gap and the permittivities, and pydefect 0.10.1 for the correction", "known_error": "This sort of defect wasn't checked systematically, but donors' levels deeper than 0.1 eV were 0.3 eV from measured ones on average, and anion vacancies' 0.5 eV."}, "notes": ["Charges from +1 to −1 were calculated, in a supercell of 48 atoms whose images lie 10.6 Å apart. There, at one mean-value k-point, away from Γ, VASP relaxed ten defect structures with PBEsol, and then, with r²SCAN, the best at each charge that the defect held. A relaxation stops, often at its first step in the second functional, once it is predicted to gain under 4 meV more in the first or 8 meV in the second, and that gain is counted. One that runs out of steps may have up to 50 meV left. The size correction (after Kumagai and Oba) uses a static permittivity of 10.0.", "Only the nearest neighbours are listed, so longer bonds may be left out.", "The remaining notes are on the crystal's structure and ground state.", "The gap in r²SCAN is typically 20 to 30% too narrow, by our tests."], "caution": "Some of these results are doubtful; see the notes after them.", "structure": {"cell": {"a": 4.011, "c": 19.629}, "sites": [["Zn", "3a", 0, 0, 0], ["Al", "3a", 0, 0, 0.496], ["As", "3a", 0, 0, 0.1234], ["Se", "3a", 0, 0, 0.6205]], "relaxed_in": "r²SCAN", "starting_structure": "a calculated one, made by putting other elements into a structure from the Materials Project or the Crystallography Open Database and relaxing it with the learned potential PET-OMat"}, "values": {"host_band_gap_eV": 2.42, "stable_charges": [1, 0], "transition_levels": [{"charges": "+1/0", "above_valence_band_eV": 2.4, "below_conduction_band_eV": 0.02, "kind": "shallow donor"}]}, "ground_state": {"method": "r²SCAN", "program": "our DFT code", "energy_above_hull_meV_per_atom": 1, "magnetic_order": "none"}, "notes_on_the_results": {"notes": ["VASP then ran HSE06 on three of the defect's structures and on the perfect cell, with the atoms held. Those are the states that were stable in r²SCAN or might become so, and the hybrid hasn't tested any other charge. The valence-band top is the perfect cell's highest level, moved by r²SCAN's step from its k-point to the true top, and the gap of 2.4 eV is HSE06's by our DFT code.", "As the Fermi level rises through the gap, the defect's charge goes from +1 to 0. (+1/0) is shallow: no deeper state of its electron was found, and a hydrogen-like model with a calculated band mass of 0.16 free-electron masses binds it by roughly 0.021 eV. No negative state was found to be stable in the gap (though the crossing (+1/−1) lies only 0.18 eV inside the conduction band).", "Counting from the valence-band top, the study from r²SCAN's energies, in the same gap, has (+1/0) shallow, about 0.021 eV from the conduction-band bottom by a hydrogen-like model.", "At a charge of +1, it has 1 As at 2.43 Å and 3 Se at 2.43 Å, where Zn had 1 As at 2.42 Å and 3 Se at 2.49 Å.", "A shallow level's depth isn't the hybrid's own, since the model takes its mass and permittivity from the study in r²SCAN. HSE06 often makes so wide a gap too narrow, by a few tenths of an eV or, in the widest, by over 2 eV, so levels may lie further from one edge or both than is given, and one just inside the true gap may be missed."]}, "run_times": {"this_property": ["Our DFT code, r²SCAN single point (4 atoms, 108 k-points): 3 s on 4 vCPUs (AMD EPYC 9R45).", "Our DFT code, HSE06 single point (4 atoms, 108 k-points): 9 s on 16 vCPUs (AMD EPYC).", "Our DFT code, r²SCAN single point with band energies (4 atoms, 196 k-points, bands at 4 k-points): 8 s on 4 vCPUs (AMD EPYC).", "Our DFT code, r²SCAN DFPT Γ-point phonons, permittivity and Born charges with their ground state (4 atoms, 196 k-points, further k-points of its own for the field's response): 57 s on 4 vCPUs (Intel Xeon 6975P-C).", "pydefect, finite-size charge corrections, 12 runs: 2 to 3 s each on 4 vCPUs (AMD EPYC), summing to 32 s.", "Its runs, timed or not, include those on the perfect crystal, and the semilocal search for the defect's structures."]}}